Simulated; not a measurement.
{"formula": "K(NH3)2I", "space_group": "C2/c", "property": "electric field gradients and quadrupole couplings", "method": {"name": "r²SCAN+rVV10", "program": "dft", "known_error": "In our tests on 74 crystals, 83 quadrupole couplings of various elements lay typically 10% from the measured ones, and within 25% four times in five, though small ones can be far off."}, "notes": ["The gradients are for atoms at rest. Vzz is the tensor's principal value of largest size. A coupling is the size of eQVzz/h, for the isotope's tabulated quadrupole moment Q (Stone, IAEA, INDC(NDS)-0833, 2021). A site's number counts its element's sites in the structure's order.", "Spin–orbit coupling is left out, which can move the gradients at and beside I. In our tests it moved some heavy elements' by next to nothing, and Bi's in Bi₂Se₃ by over half.", "Our tests had no ²H, and no ¹⁴N in a molecule. Where water or a CH₃, NH₃ or NH₄ group turns, a measured coupling is an average, and can be far smaller.", "The remaining notes are on the crystal's structure and ground state.", "The gap in r²SCAN+rVV10 is typically 20 to 30% too narrow, by our tests.", "With spin–orbit coupling a gap in r²SCAN+rVV10 is usually too narrow, so it needn't be nearer the real one than the gap without."], "structure": {"cell": {"a": 6.578, "b": 14.407, "c": 6.897, "beta": 120.76}, "sites": [["K", "4e", 0, 0.0028, 0.25], ["N", "8f", 0.1832, 0.1445, 0.6005], ["H", "8f", 0.0719, 0.1986, 0.5737], ["H", "8f", 0.2306, 0.34, 0.4831], ["H", "8f", 0.1923, 0.3531, 0.232], ["I", "4e", 0, 0.6146, 0.25]], "relaxed_in": "r²SCAN+rVV10", "starting_structure": "a calculated one from the Alexandria database"}, "values": {"sites": {"K": {"Vzz_1e21_V_per_m2": -0.78, "asymmetry": 0.62, "isotope": "39K", "quadrupole_coupling_size_MHz": 1.14, "highest_NQR_line_MHz": 0.606}, "N": {"Vzz_1e21_V_per_m2": -7.6, "asymmetry": 0.03, "isotope": "14N", "quadrupole_coupling_size_MHz": 3.76, "highest_NQR_line_MHz": 2.84}, "H1": {"Vzz_1e21_V_per_m2": 3.56, "asymmetry": 0.12, "isotope": "2H", "quadrupole_coupling_size_MHz": 0.246, "highest_NQR_line_MHz": 0.192}, "H2": {"Vzz_1e21_V_per_m2": 3.55, "asymmetry": 0.11, "isotope": "2H", "quadrupole_coupling_size_MHz": 0.245, "highest_NQR_line_MHz": 0.19}, "H3": {"Vzz_1e21_V_per_m2": 3.52, "asymmetry": 0.11, "isotope": "2H", "quadrupole_coupling_size_MHz": 0.244, "highest_NQR_line_MHz": 0.189}, "I": {"Vzz_1e21_V_per_m2": 4.96, "asymmetry": 0.02, "Vzz_axis": "at 29° to the line to its nearest atom, an H", "isotope": "127I", "quadrupole_coupling_size_MHz": 82.5, "highest_NQR_line_MHz": 24.8}}}, "ground_state": {"method": "r²SCAN+rVV10", "program": "dft", "energy_above_hull_meV_per_atom": 6, "magnetic_order": "none"}, "notes_on_the_results": {"notes": ["By Löwdin's projections, I's p orbital along the axis of Vzz holds 1.88 electrons, and the two across it 1.92 each on average. These counts move charge from anions to cations, so they compare only between sites with like neighbours, and to about 0.03 electron. In our tests an imbalance of under 0.2 electron followed the gradient poorly."]}, "run_times": {"this_property": ["r²SCAN+rVV10 single point with electric field gradients (20 atoms, 160 k-points): 10 s on 16 vCPUs (Intel Xeon).", "r²SCAN+rVV10 single point (20 atoms, 160 k-points): 13 s on 16 vCPUs (Intel Xeon).", "Together these used 6.1 vCPU-minutes."]}}